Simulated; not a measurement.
{"formula": "Ca2Hf3O8", "space_group": "C2/m", "property": "phonon spectrum", "method": {"name": "harmonic phonons by finite displacements in r²SCAN", "program": "The DFT code for the forces and phonopy 4.13 for the interpolation, with our own scripts for the force constants and sums", "known_error": "In our tests of r²SCAN on insulators without moments, the highest optical frequency at Γ, without any longitudinal shift, was typically 1.3% from the measured one (91 crystals) and the entropy at 298 K 1.2% (62), with nine in ten within about 6 and 4%, but one soft polar mode was 30% too low."}, "notes": ["The force constants are from frozen waves at 6 distinct wavevectors, on a superlattice that is at least 10 Å across.", "The LO–TO splitting is from Born charges and ε∞ found by perturbation theory with r²SCAN.", "The optical frequencies at Γ are without the shift of the longitudinal modes.", "The sums over the modes are given whether or not the crystal survives to each temperature, and leave out anharmonicity and thermal expansion.", "An instability between the calculated wavevectors could be missed, as could a weak one to a uniform strain.", "The Debye temperature is that of a Debye spectrum with the same mean frequency, and can lie far from the usual one, which rests on the sound waves.", "The dispersion's lines are in the reciprocal axes of the conventional cell, and run from Γ up to the wave that doubles the primitive cell. A point with * is interpolated, which is least sure for the lowest branches, and can make a real mode imaginary. At ζ = 0 the longitudinal modes have their shift for that direction.", "Wavevectors q are in the reciprocal axes of the conventional cell.", "The values leave out spin–orbit coupling.", "The remaining notes are on the crystal's structure and ground state.", "The gap in r²SCAN is typically 20 to 30% too narrow, by our tests."], "caution": "The crystal's structure or ground state is in some doubt; see the notes after the results.", "structure": {"cell": {"a": 11.298, "b": 6.449, "c": 5.379, "beta": 110.98}, "sites": [["Ca", "4i", 0.2796, 0, 0.8479], ["Hf", "2a", 0, 0, 0], ["Hf", "4h", 0, 0.2639, 0.5], ["O", "4i", 0.1012, 0, 0.4127], ["O", "4i", 0.396, 0, 0.5654], ["O", "8j", 0.1099, 0.2192, 0.8969]], "relaxed_in": "r²SCAN", "starting_structure": "a calculated one, made by putting other elements into a structure from the Materials Project or the Crystallography Open Database and relaxing it with the learned potential PET-OMat"}, "values": {"has_imaginary_modes": false, "highest_frequency_cm-1": 680, "optical_frequencies_at_gamma_cm-1": [88, 101, 134, 142, 186, 189, 198, 202, 222, 226, 235, 237, 269, 272, 277, 294, 308, 309, 348, 379, 383, 435, 441, 445, 445, 467, 475, 481, 502, 522, 542, 559, 561, 639, 654, 660], "highest_longitudinal_frequency_at_gamma_cm-1": 674, "frequencies_at_zone_boundary_cm-1": {"q = (1, 0, 0)": [49, 51, 94, 96, 107, 138, 155, 164, 173, 183, 210, 219, 239, 239, 244, 259, 272, 278, 287, 290, 330, 370, 372, 398, 444, 444, 449, 453, 474, 475, 507, 514, 519, 547, 568, 637, 645, 661, 668], "q = (1/2, 1/2, 1/2)": [59, 82, 91, 93, 114, 141, 155, 163, 166, 196, 210, 212, 222, 228, 251, 259, 265, 292, 303, 318, 359, 364, 381, 390, 421, 425, 441, 467, 481, 485, 506, 522, 537, 546, 582, 599, 653, 662, 668], "q = (1/2, 1/2, 0)": [61, 70, 83, 93, 125, 125, 146, 168, 194, 197, 209, 213, 230, 234, 235, 252, 254, 274, 300, 344, 349, 358, 378, 420, 435, 437, 449, 454, 477, 498, 512, 516, 530, 550, 588, 601, 651, 652, 673], "q = (1, 0, 1/2)": [66, 72, 85, 97, 100, 131, 148, 159, 164, 181, 194, 217, 230, 237, 259, 261, 283, 285, 307, 309, 331, 346, 373, 392, 427, 449, 471, 475, 477, 480, 499, 504, 516, 533, 592, 603, 652, 667, 674], "q = (0, 0, 1/2)": [69, 80, 81, 90, 91, 143, 152, 162, 178, 188, 205, 223, 225, 230, 232, 264, 269, 283, 309, 311, 323, 350, 361, 401, 431, 439, 471, 472, 480, 483, 517, 517, 523, 530, 591, 604, 647, 665, 667]}, "dispersion_cm-1": {"(ζ, 0, 0)": {"ζ = 0": [0, 0, 0, 88, 101, 134, 142, 187, 189, 198, 202, 226, 235, 237, 262, 269, 272, 294, 304, 309, 310, 348, 379, 383, 441, 445, 445, 467, 475, 481, 500, 502, 540, 542, 559, 639, 646, 654, 660], "ζ = 1/2*": [30, 35, 74, 94, 97, 136, 148, 177, 179, 187, 202, 228, 237, 242, 253, 261, 266, 290, 291, 302, 322, 359, 377, 391, 436, 442, 448, 462, 475, 488, 489, 515, 536, 538, 565, 640, 642, 659, 664], "ζ = 1": [49, 51, 94, 96, 107, 138, 155, 164, 173, 183, 210, 219, 239, 239, 244, 259, 272, 278, 287, 290, 330, 370, 372, 398, 444, 444, 449, 453, 474, 475, 507, 514, 519, 547, 568, 637, 645, 661, 668]}, "(0, ζ, 0)": {"ζ = 0": [0, 0, 0, 88, 101, 138, 142, 186, 189, 199, 202, 222, 226, 235, 237, 269, 272, 277, 305, 308, 348, 379, 383, 414, 435, 441, 445, 467, 475, 480, 502, 522, 542, 559, 561, 614, 654, 660, 674], "ζ = 1/2*": [57, 69, 86, 94, 117, 129, 149, 169, 195, 197, 203, 216, 218, 234, 250, 251, 253, 275, 299, 345, 349, 360, 372, 427, 438, 442, 448, 457, 476, 492, 500, 510, 544, 545, 591, 601, 648, 655, 674], "ζ = 1": [49, 51, 94, 96, 107, 138, 155, 164, 173, 183, 210, 219, 239, 239, 244, 259, 272, 278, 287, 290, 330, 370, 372, 398, 444, 444, 449, 453, 474, 475, 507, 514, 519, 547, 568, 637, 645, 661, 668]}, "(0, 0, ζ)": {"ζ = 0": [0, 0, 0, 88, 101, 134, 142, 186, 189, 198, 202, 222, 235, 237, 239, 269, 272, 294, 300, 309, 331, 379, 383, 388, 441, 445, 445, 462, 475, 481, 502, 519, 542, 559, 559, 639, 654, 657, 660], "ζ = 1/4*": [44, 49, 86, 90, 97, 111, 154, 172, 184, 200, 203, 216, 229, 230, 241, 265, 275, 283, 308, 317, 322, 369, 373, 392, 423, 437, 464, 474, 475, 482, 500, 523, 535, 537, 576, 630, 644, 663, 671], "ζ = 1/2": [69, 80, 81, 90, 91, 143, 152, 162, 178, 188, 205, 223, 225, 230, 232, 264, 269, 283, 309, 311, 323, 350, 361, 401, 431, 439, 471, 472, 480, 483, 517, 517, 523, 530, 591, 604, 647, 665, 667]}}, "density_of_states": {"bin_width_cm-1": 40, "percent_of_modes": [0, 4, 9, 5, 8, 10, 9, 6, 4, 6, 5, 8, 7, 6, 3, 2, 8]}, "mean_frequency_cm-1": 341, "mean_frequency_by_element_cm-1": {"Ca": 216, "Hf": 161, "O": 439}, "debye_temperature_of_the_mean_frequency_K": 653, "widest_gap_cm-1": 0, "zero_point_energy_meV_per_atom": 63.3, "vibrational_free_energy_meV_per_atom": {"50 K": 63, "100 K": 61, "200 K": 52, "298 K": 35, "600 K": -54, "1000 K": -228}, "vibrational_entropy_J_per_K_mol_atoms": {"50 K": 1.5, "100 K": 5.1, "200 K": 13.2, "298 K": 20.2, "600 K": 35.4, "1000 K": 47.6}, "isochoric_heat_capacity_J_per_K_mol_atoms": {"50 K": 3.0, "100 K": 7.9, "200 K": 15.5, "298 K": 19.5, "600 K": 23.3, "1000 K": 24.3}, "isochoric_specific_heat_at_298_K_J_per_g_K": 0.34, "mean_on_site_force_constant_N_per_m": {"Ca": 121, "Hf": 400, "O": 201}, "rms_displacement_along_one_axis_at_298_K_Å": {"Ca": 0.081, "Hf": 0.067, "O": 0.08}, "rms_displacement_along_one_axis_at_0_K_Å": {"Ca": 0.047, "Hf": 0.029, "O": 0.054}, "rms_displacement_by_axis_at_298_K_Å": {"Ca": {"a": 0.076, "b": 0.08, "c": 0.085}, "Hf": {"a": 0.074, "b": 0.063, "c": 0.063}, "O": {"a": 0.08, "b": 0.078, "c": 0.08}}}, "ground_state": {"method": "r²SCAN", "program": "dft", "energy_above_hull_meV_per_atom": 62, "magnetic_order": "none"}, "notes_on_the_results": {"notes": ["The zone's boundary is listed only where a wave doubles the cell. The softest mode there has 83% of its kinetic energy on Hf and 15% on O, and moves the atoms mostly along c.", "The spectrum has no gap wider than 6 cm⁻¹.", "The remaining notes are on the crystal's structure and ground state.", "Learned potentials relaxed some other structures of this formula and put them higher, and DFT didn't calculate them, so one may still be lower."]}, "run_times": {"this_property": ["r²SCAN single point, 72 runs: from 18 s (13 atoms, 64 k-points) to 66 s (26 atoms, 32 k-points) on 4 vCPUs (AMD EPYC), summing to 48 min.", "r²SCAN single point, 34 runs (26 atoms, 32 k-points): 13 to 27 s each on 16 vCPUs, summing to 9.5 min.", "r²SCAN DFPT permittivity and Born charges with their ground state (13 atoms, 60 k-points, further k-points of its own for the field's response): 17 s on 16 vCPUs (AMD EPYC).", "phonopy, phonon spectrum and thermal properties from given force constants (13 atoms): 6 s on 4 vCPUs (AMD EPYC).", "phonopy, phonon density of states from given force constants (13 atoms): 4 s on 4 vCPUs (AMD EPYC).", "phonopy, phonon dispersion from given force constants (13 atoms): 2 s on 4 vCPUs (AMD EPYC).", "Together these used 5.8 vCPU-hours."]}}